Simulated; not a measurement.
{"formula": "CuZn2IrO6", "space_group": "P2_1/c", "property": "magnetic ground state among collinear orders", "method": {"name": "r²SCAN", "program": "dft", "known_error": "On insulators without a U in our tests, it told rightly whether a magnet has a net moment or is an antiferromagnet in 124 of 135, missed measured ordered moments by 0.4 μB on average, and gave an order to 9 of 22 that really have none. Its competing phases and elements may have used any of our builds. Put on one zero, their energies agreed within 0.13 meV per atom in nine of ten, but about one magnetic run in fifty ended in another state."}, "notes": ["The moments are spins alone, and a site's is that within a sphere whose radius is about 0.4 of its atom's shortest bond. That holds only a third to three quarters of a 4d or 5d ion's spin.", "A label such as O1 counts that element's sites, in the structure's order.", "The values with spin–orbit coupling rest on a further run, with no atom moved and the spins started along c. All the others leave it out.", "r²SCAN binds monovalent Cu in oxides too weakly against divalent Cu and the metal, by about 0.1 eV for each Cu atom in our test against measurement. So it makes Cu₂O unstable against CuO and Cu, though the real one is stable.", "The ground state's band edges weren't searched for again with spin–orbit coupling, so its gap with that may be too wide. The ground state's two gaps alone don't show whether spin–orbit coupling has inverted the bands.", "The magnetic orders were compared without spin–orbit coupling, which is strong on Ir, and can change which is lowest."], "caution": "Some of these results are doubtful; see the notes after them.", "structure": {"cell": {"a": 4.85, "b": 4.964, "c": 10.036, "beta": 120.01}, "sites": [["Cu", "2a", 0, 0, 0], ["Zn", "4e", 0.2643, 0.0432, 0.7375], ["Ir", "2d", 0.5, 0, 0.5], ["O", "4e", 0.1508, 0.1126, 0.3074], ["O", "4e", 0.2403, 0.6968, 0.0614], ["O", "4e", 0.3946, 0.2005, 0.1056]], "relaxed_in": "r²SCAN", "starting_structure": "a calculated one from the Alexandria database"}, "values": {"magnetic_order": "antiferromagnetic", "kind_of_order_is_decided_in_this_method": true, "net_moment_μB_per_formula_unit": 0.0, "site_moments_μB": {"Ir": [0.72, -0.72], "O1": [0.23, -0.23], "O2": [0.14, -0.14], "O3": 0.0}, "with_spin_orbit": {"sizes_of_spin_moments_μB": {"Ir": 0.66, "O": {"from": 0.01, "to": 0.22}}}, "without_it_on_the_same_k_points": {"sizes_of_spin_moments_μB": {"Ir": 0.72, "O": {"from": 0.01, "to": 0.23}}}, "list_of_orders": [{"order": "the ground state's order (spins opposed in none of the Ir–Ir pairs at 4.85 Å, all at 4.96 Å and half at 5.52 Å)", "energy_meV_per_magnetic_atom": -13.0}, {"order": "spins opposed in none of the Ir–Ir pairs at 4.85 Å, none at 4.96 Å and all at 5.52 Å", "energy_meV_per_magnetic_atom": -10.0}, {"order": "spins opposed in all of the Ir–Ir pairs at 4.85 Å, none at 4.96 Å and all at 5.52 Å", "energy_meV_per_magnetic_atom": -7.9}, {"order": "spins opposed in none of the Ir–Ir pairs at 4.85 Å, none at 4.96 Å and half at 5.52 Å", "energy_meV_per_magnetic_atom": -5.7}, {"order": "parallel spins", "energy_meV_per_magnetic_atom": 0}]}, "ground_state": {"method": "r²SCAN", "program": "dft", "energy_above_hull_meV_per_atom": 66}, "notes_on_the_results": {"notes": ["By their coarse meshes of k-points, the list's energies can be several meV off.", "Spins are parallel out to 4.85 Å, and opposed in all of the Ir–Ir pairs at 4.96 Å and in half at 5.52 Å. The spins form (010) layers 2.5 Å apart, two up and two down.", "This is the lowest state found from 11 collinear starts. The list's distances and energies, per Ir, are from rougher runs with fewer k-points, on the structure relaxed from parallel spins. With the full k-points, and relaxed only where that promised a gain, this state lies 13.0 meV per Ir below parallel spins. Relaxing this order promised next to no gain, so its structure is the one to which the parallel start relaxed. The list leaves out further states, from −5.5 up.", "Without a U, the gap in r²SCAN of a compound with moments on an open d shell can be several times too narrow."]}}